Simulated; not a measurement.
{"material": "amorphous SiO₂/largely crystalline HfO₂ with an oxide layer of 75% P and 25% Sr", "family": "dipole layers between amorphous silica and largely crystalline hafnia", "design": {"dopant": "Sr", "codopant": "P", "share": 75}, "added_cations_1e14_per_cm2": {"P": 5.44, "Sr": 1.81}, "method": "Learned potentials made this structure. NEP89 quenched the two films, and PET-MAD relaxed them, and then, with every mass set to 25 u, melted the middle of the stack at 5000 K, held it at 3200 K for 4.5 ps, cooled it to 1400 K in 9 ps and then to 100 K, and relaxed it. r²SCAN at 500 eV (PAW, Γ point, dipole correction) then relaxed it for up to 12 steps, towards 0.12 eV/Å. Atoms tagged 0 stayed where the potentials put them, and those tagged 2 moved as one body. The undoped stacks' and crystalline oxides' values were calculated beforehand in the DFT code, with the same PAW files. A threshold shift is the vacuum step of a blank, which is the same stack with a layer of HfO₂, less this stack's. In trials with P alone, no chain of bonds joined the silica to the hafnia in 3 of 16 cells. The shift of such a cell is that of two separate faces with the oxide between them, and not of a bonded gate stack.", "check_against_measurements": "This method missed its check: for six elements, differences between mean shifts were 0.32 V off, where 0.25 was allowed and predicting no change gives 0.44. That supports a large change's direction, and not its size. The other quantities are unchecked. No measured shift was compared for P. Measured with Sr alone, in other stacks: the most negative of five caps of unknown dose (Kirsch et al., Applied Physics Letters, 2008), whose shifts were 0.25 to 0.6 V in size (Sivasubramani et al., VLSI Symposium 2007).", "limits": "There is no silicon channel, gate metal or fixed charge, and the layer was put at the interface by hand. The potentials have no explicit long-range electrostatics. PET-MAD's energies favour large dipoles more than r²SCAN's do, so it probably exaggerates differences between layers. The slab's free faces can set its gap. The melt's height is fixed by an assumed volume for each oxide, which the added thickness mostly repeats.", "note": "This is one small glass. Its step scatters from glass to glass by 0.6 to 1.2 V, depending on the layer, so only the mean of many is a prediction. A state's shares are as the DFT code divides it among the atoms, and another division would give other shares.", "zero_of_the_shifts": "The blank only adds HfO₂ to HfO₂, which should shift nothing, yet its vacuum step lies 0.26 ± 0.05 V from that of the stack with no layer, for an unknown cause. So the zero of these shifts is unsure by about that much, and those from the blank were mostly more negative than the measured ones.", "threshold_shift_of_all_cells_V": {"mean": -0.526, "standard_error": 0.096, "cells": 126, "mean_from_the_stack_with_no_layer": -0.262}, "r2SCAN": {"vacuum_step_hafnia_less_silica_eV": -2.127, "slab_gap_eV": 3.273, "highest_filled_state_shares": {"Si": 0.0, "O": 0.95, "Hf": 0.01, "P": 0.03, "Sr": 0.01}, "lowest_empty_state_shares": {"Si": 0.0, "O": 0.39, "Hf": 0.61, "P": 0.0, "Sr": 0.0}, "threshold_shift_V": 0.731, "largest_force_left_eV_per_angstrom": 0.615, "dopants": {"P": {"effective_coordination_number": 3.8, "oxygen_bond_angstrom": 1.535, "share_of_its_oxygens_on_Si": 0.0, "share_of_its_oxygens_on_Hf": 0.48}, "Sr": {"effective_coordination_number": 5.5, "oxygen_bond_angstrom": 2.558, "share_of_its_oxygens_on_Si": 0.18, "share_of_its_oxygens_on_Hf": 0.27}}, "Si_O_Si_bridges": 48, "oxygens_on_one_Si": 0, "O_O_bonds": 0}, "structure_from_the_learned_potentials": {"cell_angstrom": [10.5, 10.5, 30.0], "elements": "Si O O Si O O O O O O O O O O Si O O O O Si O Si O Si O O O Si O O Si O Si Si O O O O O Si O O Si Si Si Si Si O O O O O O Si Si O O O Si Si Si Si O O O O O O Si Si O O O O Hf O O Hf Hf O O Hf O O O O O Hf Hf O O Hf Hf O O Hf O O O O O Hf O O O Hf Hf Hf O O Hf O O O Hf O O O O O O O O Hf O Hf Hf Hf Hf O O O O O O O O Hf Hf Hf Hf O O O P O O O O P O Sr P O O O O O O O O O O P P Sr P O O", "tags": "1001111100110100100000001010110110011001000101000001100100111100111110012212212222211111122211212111212122211212122211221122112121112212122211111111111111111111111111111", "positions_angstrom": [[5.417, 5.217, 9.894], [6.033, 1.217, 6.292], [3.886, 8.082, 8.608], [3.263, 4.349, 11.78], [1.343, 1.125, 12.033], [0.253, 6.643, 11.753], [10.321, 0.376, 9.809], [6.817, 4.557, 10.416], [4.447, 2.524, 8.018], [1.002, 2.716, 5.255], [3.415, 2.852, 12.408], [7.638, 2.196, 11.259], [8.086, 0.843, 7.978], [1.322, 7.886, 9.631], [3.244, 1.565, 8.548], [6.092, 9.52, 7.824], [1.646, 4.48, 11.597], [9.304, 9.105, 8.027], [6.905, 5.936, 6.02], [1.547, 9.244, 5.859], [5.449, 5.414, 8.271], [9.769, 4.477, 8.488], [0.288, 3.91, 7.387], [2.596, 6.413, 5.982], [6.538, 0.058, 12.411], [10.462, 9.365, 5.58], [7.944, 10.169, 10.252], [6.982, 0.121, 6.994], [3.91, 5.584, 12.646], [4.099, 4.36, 10.361], [2.14, 1.703, 5.87], [9.328, 4.327, 11.609], [4.271, 7.032, 11.949], [4.805, 9.402, 8.795], [7.857, 9.764, 5.926], [8.869, 3.37, 9.258], [2.778, 7.624, 11.673], [8.753, 5.523, 7.797], [1.642, 5.239, 5.384], [2.906, 1.5, 11.684], [5.622, 3.816, 6.119], [9.032, 7.354, 5.963], [8.516, 5.862, 6.233], [7.822, 0.62, 11.584], [4.952, 2.414, 6.468], [0.151, 0.19, 11.419], [9.152, 8.893, 6.391], [4.192, 6.049, 5.962], [2.104, 0.169, 5.318], [2.278, 7.878, 5.277], [9.487, 4.816, 5.372], [2.869, 1.778, 10.085], [0.634, 9.192, 11.791], [5.515, 5.344, 6.635], [2.284, 7.912, 8.359], [5.263, 9.597, 10.31], [2.138, 6.531, 7.537], [2.01, 1.713, 7.506], [8.959, 10.383, 8.997], [1.249, 7.806, 11.237], [0.206, 5.114, 11.197], [8.127, 3.638, 10.7], [3.814, 0.082, 8.386], [1.738, 9.137, 7.462], [0.181, 5.22, 9.584], [9.299, 0.468, 12.294], [5.194, 6.649, 10.65], [3.869, 0.282, 12.159], [5.166, 9.815, 11.904], [0.465, 4.179, 5.797], [3.65, 2.209, 5.52], [4.987, 8.356, 12.574], [7.301, 10.092, 24.679], [2.053, 3.081, 24.696], [7.449, 8.369, 20.623], [2.053, 10.086, 24.684], [4.496, 6.578, 24.745], [2.256, 8.32, 20.665], [5.926, 3.082, 23.205], [9.74, 3.085, 24.742], [7.3, 3.089, 24.672], [0.68, 10.087, 23.212], [9.742, 6.588, 24.736], [1.003, 4.638, 19.152], [0.824, 1.295, 19.151], [8.703, 10.1, 20.948], [3.484, 2.985, 20.726], [4.968, 3.176, 19.317], [7.69, 4.89, 20.591], [2.053, 6.588, 24.695], [4.497, 3.076, 24.74], [0.682, 3.088, 23.221], [2.371, 4.804, 20.585], [0.962, 3.032, 21.076], [10.066, 4.836, 22.927], [4.899, 10.099, 19.357], [2.089, 8.334, 22.732], [0.896, 10.076, 21.084], [6.166, 10.121, 21.072], [6.084, 1.322, 19.201], [7.337, 8.336, 22.727], [10.34, 6.311, 19.062], [10.064, 8.338, 22.921], [0.949, 6.613, 20.922], [2.092, 4.839, 22.739], [8.595, 8.337, 24.309], [3.345, 1.329, 24.317], [7.517, 1.394, 20.646], [3.495, 6.717, 20.696], [7.339, 4.844, 22.723], [2.222, 1.346, 20.615], [4.496, 10.079, 24.743], [9.013, 4.808, 19.019], [9.742, 10.087, 24.735], [8.592, 1.336, 24.306], [7.336, 1.337, 22.721], [4.871, 0.07, 17.245], [6.256, 6.559, 21.041], [10.065, 1.34, 22.922], [4.809, 1.33, 22.921], [3.434, 10.039, 20.758], [6.265, 4.778, 19.173], [4.814, 4.833, 22.93], [3.345, 8.328, 24.318], [6.202, 3.092, 21.068], [5.024, 6.43, 19.272], [8.592, 4.836, 24.31], [10.021, 10.261, 19.471], [5.927, 10.082, 23.21], [10.077, 3.099, 17.222], [5.879, 8.354, 19.274], [8.762, 6.815, 20.433], [2.089, 1.341, 22.733], [4.813, 8.33, 22.927], [8.725, 3.083, 20.802], [7.302, 6.588, 24.688], [8.783, 1.315, 18.969], [0.683, 6.587, 23.218], [5.932, 6.583, 23.215], [3.348, 4.83, 24.323], [10.121, 3.054, 19.236], [1.759, 9.034, 16.577], [0.83, 8.627, 18.98], [3.751, 4.828, 19.063], [9.957, 3.022, 15.673], [7.0, 3.49, 16.185], [7.437, 5.94, 15.882], [3.438, 1.189, 18.821], [5.479, 6.62, 17.311], [7.539, 4.46, 15.174], [4.687, 2.594, 17.307], [7.254, 1.223, 16.717], [3.878, 1.282, 17.257], [7.269, 8.28, 16.606], [0.777, 2.935, 14.992], [9.359, 9.672, 16.655], [5.577, 7.458, 14.917], [9.164, 4.333, 15.226], [1.61, 6.721, 17.782], [7.058, 4.498, 13.792], [2.777, 1.214, 16.287], [3.225, 8.452, 18.638], [9.141, 1.755, 15.364], [8.675, 8.481, 17.271], [1.911, 8.205, 17.779], [0.811, 0.434, 15.157], [6.306, 7.009, 16.088], [8.421, 8.961, 18.756], [9.432, 7.179, 17.39]]}, "structure_after_r2SCAN": {"cell_angstrom": [10.5, 10.5, 30.0], "elements": "Si O O Si O O O O O O O O O O Si O O O O Si O Si O Si O O O Si O O Si O Si Si O O O O O Si O O Si Si Si Si Si O O O O O O Si Si O O O Si Si Si Si O O O O O O Si Si O O O O Hf O O Hf Hf O O Hf O O O O O Hf Hf O O Hf Hf O O Hf O O O O O Hf O O O Hf Hf Hf O O Hf O O O Hf O O O O O O O O Hf O Hf Hf Hf Hf O O O O O O O O Hf Hf Hf Hf O O O P O O O O P O Sr P O O O O O O O O O O P P Sr P O O", "tags": "1001111100110100100000001010110110011001000101000001100100111100111110012212212222211111122211212111212122211212122211221122112121112212122211111111111111111111111111111", "positions_angstrom": [[5.39, 5.203, 9.893], [6.033, 1.217, 6.292], [3.886, 8.082, 8.608], [3.219, 4.314, 11.754], [1.349, 1.07, 11.976], [0.28, 6.617, 11.768], [10.321, 0.358, 9.78], [6.778, 4.507, 10.412], [4.447, 2.524, 8.018], [1.002, 2.716, 5.255], [3.405, 2.831, 12.392], [7.655, 2.161, 11.228], [8.086, 0.843, 7.978], [1.334, 7.888, 9.646], [3.244, 1.565, 8.548], [6.092, 9.52, 7.824], [1.597, 4.406, 11.574], [9.304, 9.105, 8.027], [6.905, 5.936, 6.02], [1.547, 9.244, 5.859], [5.449, 5.414, 8.271], [9.769, 4.477, 8.488], [0.288, 3.91, 7.387], [2.596, 6.413, 5.982], [6.548, 0.013, 12.397], [10.462, 9.365, 5.58], [7.944, 10.142, 10.239], [6.982, 0.121, 6.994], [3.81, 5.556, 12.624], [4.055, 4.359, 10.332], [2.14, 1.703, 5.87], [9.278, 4.338, 11.601], [4.267, 7.008, 11.996], [4.805, 9.402, 8.795], [7.857, 9.764, 5.926], [8.871, 3.358, 9.244], [2.791, 7.66, 11.702], [8.753, 5.523, 7.797], [1.642, 5.239, 5.384], [2.907, 1.477, 11.677], [5.622, 3.816, 6.119], [9.032, 7.354, 5.963], [8.516, 5.862, 6.233], [7.821, 0.59, 11.568], [4.952, 2.414, 6.468], [0.152, 0.167, 11.372], [9.152, 8.893, 6.391], [4.192, 6.049, 5.962], [2.104, 0.169, 5.318], [2.278, 7.878, 5.277], [9.487, 4.816, 5.372], [2.872, 1.776, 10.081], [0.606, 9.162, 11.82], [5.515, 5.344, 6.635], [2.284, 7.912, 8.359], [5.272, 9.56, 10.311], [2.138, 6.531, 7.537], [2.01, 1.713, 7.506], [8.949, 10.373, 8.984], [1.266, 7.789, 11.246], [0.183, 5.093, 11.197], [8.11, 3.614, 10.671], [3.814, 0.082, 8.386], [1.738, 9.137, 7.462], [0.16, 5.226, 9.59], [9.305, 0.419, 12.267], [5.194, 6.618, 10.697], [3.873, 0.258, 12.14], [5.16, 9.786, 11.897], [0.465, 4.179, 5.797], [3.65, 2.209, 5.52], [4.991, 8.346, 12.616], [7.109, 9.491, 24.254], [1.861, 2.48, 24.271], [7.236, 7.763, 20.195], [1.861, 9.484, 24.259], [4.304, 5.977, 24.32], [2.052, 7.698, 20.259], [5.734, 2.48, 22.779], [9.548, 2.484, 24.317], [7.108, 2.487, 24.247], [0.488, 9.485, 22.787], [9.55, 5.987, 24.311], [0.802, 4.018, 18.783], [0.568, 0.672, 18.82], [8.484, 9.472, 20.546], [3.314, 2.284, 20.07], [4.857, 2.677, 18.725], [7.462, 4.299, 20.162], [1.861, 5.987, 24.269], [4.305, 2.475, 24.315], [0.49, 2.486, 22.796], [2.197, 4.149, 20.157], [0.814, 2.429, 20.681], [9.874, 4.235, 22.502], [4.664, 9.488, 18.916], [1.897, 7.732, 22.307], [0.694, 9.426, 20.675], [5.954, 9.521, 20.635], [5.79, 0.726, 18.776], [7.145, 7.734, 22.302], [10.142, 5.681, 18.666], [9.872, 7.736, 22.496], [0.741, 6.009, 20.515], [1.9, 4.237, 22.314], [8.403, 7.735, 23.884], [3.153, 0.727, 23.892], [7.271, 0.795, 20.205], [3.288, 6.095, 20.334], [7.147, 4.242, 22.298], [2.047, 0.691, 20.173], [4.304, 9.477, 24.318], [8.816, 4.184, 18.632], [9.55, 9.485, 24.31], [8.4, 0.735, 23.881], [7.144, 0.736, 22.296], [4.663, -0.559, 16.776], [6.043, 5.996, 20.64], [9.873, 0.738, 22.497], [4.617, 0.728, 22.496], [3.249, 9.402, 20.38], [6.073, 4.335, 18.704], [4.622, 4.231, 22.504], [3.153, 7.727, 23.893], [5.999, 2.554, 20.59], [4.75, 5.908, 18.851], [8.4, 4.235, 23.884], [9.808, 9.626, 19.1], [5.735, 9.481, 22.785], [10.092, 2.428, 16.906], [5.693, 7.769, 18.814], [8.549, 6.222, 20.003], [1.897, 0.74, 22.308], [4.621, 7.729, 22.502], [8.502, 2.467, 20.415], [7.11, 5.986, 24.263], [8.55, 0.667, 18.576], [0.491, 5.986, 22.792], [5.74, 5.981, 22.79], [3.156, 4.228, 23.898], [9.922, 2.436, 18.885], [1.578, 8.347, 16.16], [0.63, 8.004, 18.552], [3.554, 4.271, 18.634], [9.757, 2.318, 15.4], [6.894, 2.649, 16.598], [7.053, 5.047, 15.924], [2.995, 0.189, 18.27], [4.966, 6.085, 16.815], [7.174, 3.519, 15.382], [4.144, 1.928, 16.959], [7.062, 0.278, 16.356], [3.524, 0.526, 16.792], [6.984, 7.476, 16.287], [0.465, 2.319, 14.537], [9.038, 8.879, 16.04], [5.63, 6.534, 14.381], [8.772, 3.553, 15.118], [1.389, 6.055, 17.39], [6.442, 3.291, 14.125], [2.533, 0.432, 15.71], [3.03, 7.739, 18.244], [8.96, 1.017, 15.204], [8.43, 7.751, 16.813], [1.707, 7.531, 17.371], [0.531, -0.315, 14.651], [6.036, 6.231, 15.74], [8.228, 8.352, 18.273], [9.215, 6.475, 16.974]]}, "run_times": ["melt and quench of 2 cells with the learned potential PET-MAD, 64 runs (169 atoms): 3,320 to 8,867 s each on 4 vCPUs (AMD EPYC).", "r²SCAN relaxation, 127 runs (169 atoms): 142 to 1,340 s each on 16 vCPUs (AMD EPYC, Intel Xeon).", "HSE06 single point, 4 runs (169 atoms): 420 to 1,516 s each on 16 vCPUs (AMD EPYC, Intel Xeon)."]}